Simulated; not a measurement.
{"formula": "Ba3La2YTe6", "space_group": "C2/m", "property": "orbital make-up of the electronic states", "method": {"name": "r²SCAN+rVV10, with Löwdin's projections of the states", "program": "our DFT code", "known_error": "In our tests on 61 crystals, our DFT code and VASP agreed within 0.05 eV on a centre and 1 point on a share nine times in ten, but another choice of orbitals often changes a share by 10 to 60% of itself, and typically moves a centre by 0.1 eV, or by 0.3 for an early metal's d and 0.7 for a metal's p."}, "notes": ["Our DFT code projects the states on free atoms' orbitals, made orthogonal by Löwdin's method, and our own script averages over energy, so counts and shares are approximate.", "A shell's centre is the mean energy of the middle 80% of its filled states, over all its element's atoms, and its marks are the means around their 10% and 90% points. Its count includes its share of the bonds, so a formally empty shell has one too.", "Energies are from the Fermi level, and states are counted down to −12 eV, or −17 for Ba 5p, La 5d, Y 4d, Te 5s and Te 5p. A shell may have gaps between its marks, so its centre is a mean and needn't be a level. Weight in a distant band can pull a mark far out, and the centre too.", "Densities of states are of both spins, and are converged to about 5%, except beside narrow peaks and in dips. Those at the Fermi level are averaged over about 0.1 eV, so beside a steep edge they take in its tail.", "The rest of the states lies in shells that aren't named, such as most elements' outer s, or in no orbital, as between the atoms. Most metals' empty p shells aren't projected on, so their neighbours' counts and shares take in part of that weight.", "The empty d shell of Ba is projected on for the shares, and not for the counts.", "The d shells of Ba, La and Y are wide enough to take in part of the neighbours' states, so their weight in the filled states and at the Fermi level can be too high.", "The f shell of La is empty in the free atom, so its count is mixed in from other states, and its weight in the filled states and at the Fermi level depends much on the projection.", "These states are calculated without spin–orbit coupling, which would split Ba 5p and Te 5p."], "values": {"filled_shells": {"Ba 5p": {"electrons_per_atom": 6.0, "centre_eV": -14.68, "lower_mark_eV": -14.9, "upper_mark_eV": -13.9}, "La 5d": {"electrons_per_atom": 2.2, "centre_eV": null, "lower_mark_eV": null, "upper_mark_eV": -0.2}, "La 4f": {"electrons_per_atom": 0.2, "centre_eV": -2.51, "lower_mark_eV": -4.3, "upper_mark_eV": -0.1}, "Y 4d": {"electrons_per_atom": 2.0, "centre_eV": null, "lower_mark_eV": null, "upper_mark_eV": -0.2}, "Te 5s": {"electrons_per_atom": 1.7, "centre_eV": -12.02, "lower_mark_eV": -12.8, "upper_mark_eV": -11.8}, "Te 5p": {"electrons_per_atom": 4.9, "centre_eV": -3.75, "lower_mark_eV": -4.7, "upper_mark_eV": -3.0}}, "states_at_the_fermi_level_per_eV_per_atom": 0.5, "mean_states_per_eV_per_atom_in_ranges_from_the_fermi_level": {"−1.5 to 0 eV": 0.17, "−0.3 to 0 eV": 0.41, "0 to 0.3 eV": 0.54, "0 to 1.5 eV": 1.9}, "shares_at_the_fermi_level_percent": {"La 5d": 38, "Ba 5d": 27, "Y 4d": 16, "Te 5p": 6, "La 4f": 6, "the rest": 6}, "states_at_the_fermi_level_per_eV_per_atom_of_its_element": {"Ba 5d": 0.54, "La 5d": 1.14, "La 4f": 0.17, "Y 4d": 0.97, "Te 5s": 0.003, "Te 5p": 0.063}}, "structure": {"cell": {"a": 8.052, "b": 13.949, "c": 8.29, "beta": 108.9}, "sites": [["Ba", "2a", 0, 0, 0], ["Ba", "4g", 0, 0.3294, 0], ["La", "4h", 0, 0.1655, 0.5], ["Y", "2d", 0, 0.5, 0.5], ["Te", "4i", 0.2537, 0, 0.7283], ["Te", "8j", 0.2359, 0.3383, 0.7243]], "relaxed_in": "r²SCAN+rVV10", "starting_structure": "a calculated one from the Alexandria database"}, "ground_state": {"method": "r²SCAN+rVV10", "program": "our DFT code", "energy_above_hull_meV_per_atom": 31, "magnetic_order": "none"}, "notes_on_the_results": {"notes": ["Part of La 5d lies far down, among the s bands, which pull its lower mark down to −8.9 eV, and can pull its centre too, which comes out at −3.18 eV, so neither is given as a value.", "Part of Y 4d lies far down, among the s bands, which pull its lower mark down to −8.9 eV, and can pull its centre too, which comes out at −3.31 eV, so neither is given as a value.", "Within 1.5 eV of the Fermi level the density of states, per eV and atom and averaged over about 0.1 eV, is highest (5.90) at +1.20 eV. It stays above half of that from +1.02 to +1.38 eV. Unaveraged, it is under 0.002, as in a gap or a very light band, from about −2.42 to −1.02 eV."]}, "run_times": {"this_property": ["Our DFT code, r²SCAN+rVV10 single point with density of states, 2 runs (12 atoms, 180 k-points, 900-point k-mesh for the density of states): 82 to 91 s each on 16 vCPUs (AMD EPYC).", "Of these, the runs added for the analysis of the shells (methods run: r²SCAN+rVV10) used 22 vCPU-minutes.", "Of these, the runs added for the analysis of the Fermi level (methods run: r²SCAN+rVV10) used 24 vCPU-minutes.", "A calculation may also rest on runs that weren't added for it."]}}